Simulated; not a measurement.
{"formula": "ScHf3C2Se2", "space_group": "P3m1", "property": "optical response and colour of a metal", "method": {"name": "r²SCAN", "program": "dft", "known_error": "In our tests on 21 metals, its reflectance near 633 nm missed the measured one by 4 percentage points in the median, but by 19 to 28 in copper, TiN and AuAl₂, and in an earlier test by 38 in VN."}, "notes": ["The spectrum is that of independent particles, without local fields or spin–orbit coupling. The free electrons' damping isn't calculated, but taken as 0.1 eV. The transitions between bands are smeared by 0.1 eV, and their lifetimes, which would smooth peaks and dips, are left out.", "A reflectance is a flat surface's at normal incidence, and the colour is that of its mirror reflection in daylight. They and ε are means over polarisations. The film is free-standing and has that mean ε, and the sunlight is AM1.5G. The sphere is far smaller than the wavelength, and a value for a range is a mean over photon energy.", "The lowest plasmon is taken as the first energy at which ε₁ rises through zero with an ε₂ under 2, or under 5 if that zero is sharp. The strongest peak of energy loss can lie far higher. Over 8 eV ε₁ often grazes zero, so the plasmon can be many eV wide, and another zero could have counted. Its energy hasn't been tested against measurement."], "values": {"unscreened_plasma_energy_of_free_electrons_eV": 3.16, "least_unscreened_plasma_energy_over_polarisations_eV": 1.98, "polarisation_of_plasmon_and_onset": "across c", "lowest_plasmon_eV": 20.26, "interband_onset_eV": null, "reflectance_percent": {"450 nm": 36, "550 nm": 40, "633 nm": 44, "650 nm": 46}, "permittivity_at_633_nm": {"ε1": 2.4, "ε2": 11}, "interband_ε2": {"0.5 eV": 33, "0.75 eV": 22, "1 eV": 16, "1.25 eV": 17, "1.5 eV": 19, "2 eV": 11, "3 eV": 9.8, "5 eV": 10}, "colour_CIELAB": {"L*": 69, "a*": 4, "b*": 5, "C*": 6}, "sunlight_absorbed_by_an_opaque_piece_percent": 54, "daylight_through_a_10_nm_film_percent": 43, "width_of_hyperbolic_range_eV": 0.0, "absorption_of_a_small_sphere_in_water_um2_per_um3": {"400 to 700 nm": 18, "700 to 1350 nm": 6.1}, "mean_interband_ε2_from_800_to_2500_nm": 21}, "structure": {"cell": {"a": 3.443, "c": 12.429}, "sites": [["Sc", "1a", 0, 0, 0], ["Hf", "1a", 0, 0, 0.3066], ["Hf", "1b", "1/3", "2/3", 0.4966], ["Hf", "1b", "1/3", "2/3", 0.8079], ["C", "1c", "2/3", "1/3", 0.402], ["C", "1c", "2/3", "1/3", 0.8989], ["Se", "1a", 0, 0, 0.6518], ["Se", "1b", "1/3", "2/3", 0.1548]], "relaxed_in": "r²SCAN", "starting_structure": "a calculated one from the Open Quantum Materials Database"}, "ground_state": {"method": "r²SCAN", "program": "dft", "energy_above_hull_meV_per_atom": 62, "magnetic_order": "none"}, "notes_on_the_results": {"notes": ["The free electrons' plasma energy is 3.16 eV (3.6 across c and 2.0 along c). The plasmon is given for light polarised across c, where the crystal conducts best. That polarisation's ε₁ first rises through zero at 1.02 eV, but with an ε₂ of 21 that is too damped to count as a plasmon. The lowest zero that is sharp, or has little loss, is the plasmon at 20.26 eV.", "Up to 8 eV, the mean ε₂ of the transitions between bands has local peaks of 38 at 0.6 eV, 10 at 3.1 eV and 10 at 5.8 eV. For light polarised across c, the ε₂ of the transitions between bands is already over 1 at 0.3 eV, the lowest energy that is looked at, so no onset is given. A clear window, in which it stays under 1 just above the plasmon, is looked for only where the plasmon lies under 5 eV.", "At 633 nm, by axis, ε is −1.5 + 12i across c and 10 + 10i along c. Depending on the polarisation, it reflects 48% across c and 37% along c, a contrast of 11 points.", "The absorption of a small sphere of it in water has no strong, clear peak between 0.5 and 5 eV. The sphere's plasmon needs ε₁ near −3.5 and a small ε₂.", "From 1.46 eV to 2.31 eV, ε₁ is negative for one polarisation and positive for another, and that is the widest of several such stretches. But to count as hyperbolic it has to be larger in size than ε₂ in both, and no such range is 0.05 eV wide. Within that stretch it comes nearest at 1.68 eV, where ε is −3.1 + 17i across c and 11 + 12i along c."]}, "run_times": {"this_property": ["r²SCAN single point with independent-particle optics (8 atoms, 676 k-points, 124 bands, k·p interpolation between the k-points): 89 s on 4 vCPUs (AMD EPYC)."]}}